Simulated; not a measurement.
{"formula": "ScMnZn17", "space_group": "R3m", "property": "electric field gradients and quadrupole couplings", "method": {"name": "r²SCAN", "program": "dft", "known_error": "In our tests on 74 crystals, none a known magnet or with a U, 83 quadrupole couplings lay typically 10% from the measured ones, but small ones can be far off, and in four salts with nearly degenerate d orbitals Fe's Mössbauer splittings were mostly 1.6 to 3 times too large."}, "notes": ["The gradients are for atoms at rest. Vzz is the tensor's principal value of largest size. A coupling is the size of eQVzz/h, for the isotope's tabulated quadrupole moment Q (Stone, IAEA, INDC(NDS)-0833, 2021). A site's number counts its element's sites in the structure's order.", "The gradients are those of the magnetic state, whose order, uneven filling of the orbitals or slight distortion can give a site a gradient or an asymmetry that the structure's symmetry forbids. Where it makes a site's atoms differ, the largest is given. An NQR line leaves out the hyperfine field of that order, which would split it.", "The remaining notes are on the crystal's structure and ground state.", "r²SCAN can give a metal moments that are too large, or that the real one lacks, and can choose the wrong order."], "caution": "Some of these results are doubtful; see the notes after them.", "structure": {"cell": {"a": 8.698, "c": 12.946}, "sites": [["Sc", "3a", 0, 0, -0.0008], ["Mn", "3a", 0, 0, 0.2867], ["Zn", "3a", 0, 0, 0.5612], ["Zn", "3a", 0, 0, 0.7636], ["Zn", "9b", 0.1622, 0.8378, 0.1503], ["Zn", "9b", 0.1695, 0.8305, 0.5006], ["Zn", "9b", 0.171, 0.829, 0.8409], ["Zn", "18c", 0.0271, 0.3548, 0.3305]], "relaxed_in": "r²SCAN", "starting_structure": "a calculated one from the Alexandria database"}, "values": {"sites": {"Sc": {"Vzz_1e21_V_per_m2": 0.68, "asymmetry": 0.0, "Vzz_axis": "along c (towards a neighbouring Zn)", "isotope": "45Sc", "quadrupole_coupling_size_MHz": 3.63, "highest_NQR_line_MHz": 0.777}, "Mn": {"Vzz_1e21_V_per_m2": 2.55, "asymmetry": 0.0, "isotope": "55Mn", "quadrupole_coupling_size_MHz": 20.4, "highest_NQR_line_MHz": 6.11}, "Zn1": {"Vzz_1e21_V_per_m2": null}, "Zn2": {"Vzz_1e21_V_per_m2": -2.47, "asymmetry": 0.0, "isotope": "67Zn", "quadrupole_coupling_size_MHz": 7.3, "highest_NQR_line_MHz": 2.19}, "Zn3": {"Vzz_1e21_V_per_m2": 2.28, "asymmetry": 0.69, "isotope": "67Zn", "quadrupole_coupling_size_MHz": 6.72, "highest_NQR_line_MHz": 1.87}, "Zn4": {"Vzz_1e21_V_per_m2": 0.84, "asymmetry": 0.1, "isotope": "67Zn", "quadrupole_coupling_size_MHz": 2.48, "highest_NQR_line_MHz": 0.744}, "Zn5": {"Vzz_1e21_V_per_m2": 1.96, "asymmetry": 0.17, "isotope": "67Zn", "quadrupole_coupling_size_MHz": 5.78, "highest_NQR_line_MHz": 1.72}, "Zn6": {"Vzz_1e21_V_per_m2": 3.34, "asymmetry": 0.54, "isotope": "67Zn", "quadrupole_coupling_size_MHz": 9.87, "highest_NQR_line_MHz": 2.81}}}, "ground_state": {"method": "r²SCAN", "program": "dft", "energy_above_hull_meV_per_atom": 42, "magnetic_order": "ferromagnetic"}, "notes_on_the_results": {"notes": ["In 10²¹ V/m², Vzz comes out as −0.1 (asymmetry 0.00) at Zn1. That isn't given as a value, since it changes much with the k-points.", "At Mn, Zn2, Zn3, Zn4, Zn5 and Zn6, a coarser mesh of k-points may change the gradient by up to a quarter, or by 0.04 × 10²¹ V/m² where it is small."]}, "run_times": {"this_property": ["r²SCAN single point with electric field gradients, 2 runs (19 atoms, spin-polarised): 77 s (704 k-points) and 1.7 min (400 k-points) on 16 vCPUs."]}}